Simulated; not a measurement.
{"formula": "La3Pd3Bi4", "space_group": "I-43d", "property": "optical response and colour of a metal", "method": {"name": "r²SCAN+rVV10", "program": "dft", "known_error": "In our tests on 21 metals, its reflectance near 633 nm missed the measured one by 4 percentage points in the median, but by 19 to 28 in copper, TiN and AuAl₂, and in an earlier test by 38 in VN."}, "notes": ["The spectrum is that of independent particles, without local fields or spin–orbit coupling. The free electrons' damping isn't calculated, but taken as 0.1 eV. The transitions between bands are smeared by 0.1 eV, and their lifetimes, which would smooth peaks and dips, are left out.", "A reflectance is a flat surface's at normal incidence, and the colour is that of its mirror reflection in daylight. They and ε are means over polarisations. The film is free-standing and has that mean ε, and the sunlight is AM1.5G. The sphere is far smaller than the wavelength, and a value for a range is a mean over photon energy.", "r²SCAN+rVV10 misplaces the f levels of La, so the transitions from or to them are unreliable.", "The lowest plasmon is taken as the first energy at which ε₁ rises through zero with an ε₂ under 2, or under 5 if that zero is sharp. The strongest peak of energy loss can lie far higher. Over 8 eV ε₁ often grazes zero, so the plasmon can be many eV wide, and another zero could have counted. Its energy hasn't been tested against measurement."], "structure": {"cell": {"a": 10.164}, "sites": [["La", "12a", 0.375, 0, 0.25], ["Pd", "12b", 0.875, 0, 0.25], ["Bi", "16c", 0.0829, 0.0829, 0.0829]], "relaxed_in": "r²SCAN+rVV10", "starting_structure": "a calculated one from the Alexandria database"}, "values": {"unscreened_plasma_energy_of_free_electrons_eV": 1.63, "lowest_plasmon_eV": 12.3, "interband_onset_eV": null, "reflectance_percent": {"450 nm": 45, "550 nm": 44, "633 nm": 43, "650 nm": 43}, "permittivity_at_633_nm": {"ε1": 8.4, "ε2": 15}, "interband_ε2": {"0.5 eV": 74, "0.75 eV": 37, "1 eV": 16, "1.25 eV": 14, "1.5 eV": 9.2, "2 eV": 14, "3 eV": 16, "5 eV": 8.8}, "colour_CIELAB": {"L*": 72, "a*": 0, "b*": -1, "C*": 1}, "sunlight_absorbed_by_an_opaque_piece_percent": 52, "daylight_through_a_10_nm_film_percent": 29, "absorption_of_a_small_sphere_in_water_um2_per_um3": {"400 to 700 nm": 12, "700 to 1350 nm": 7.7}, "mean_interband_ε2_from_800_to_2500_nm": 25}, "ground_state": {"method": "r²SCAN+rVV10", "program": "dft", "energy_above_hull_meV_per_atom": 16, "magnetic_order": "none"}, "notes_on_the_results": {"notes": ["The mean ε₁ first rises through zero at 1.15 eV, but with an ε₂ of 13 that is too damped to count as a plasmon. The lowest zero that is sharp, or has little loss, is the plasmon at 12.30 eV.", "Up to 8 eV, the mean ε₂ of the transitions between bands has a local peak of 16 at 2.9 eV. It is already over 1 at 0.3 eV, the lowest energy that is looked at, so no onset is given. A clear window, in which it stays under 1 just above the plasmon, is looked for only where the plasmon lies under 5 eV.", "Between 0.5 and 5 eV, a small sphere of it in water absorbs with its most prominent peak at 1.44 eV, where its cross-section for each volume is 10 μm² per μm³ and ε is 3.1 + 11i. By 5 eV that cross-section has risen further, to 59. The sphere's plasmon needs ε₁ near −3.5 and a small ε₂."]}, "run_times": {"this_property": ["r²SCAN+rVV10 single point with independent-particle optics (20 atoms, 5×5×5 k-mesh, 394 bands, k·p interpolation between the k-points): 7.2 min on 4 vCPUs (Intel Xeon)."]}}